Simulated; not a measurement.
{"step": "SiCl3N(C(CH3)(NCH3))(CH3)* → SiCl2N(C(CH3)(NCH3))(CH3)* + Cl*", "face": "CsCl-type RuSi(110)", "about": "Part of a network of reactions for the thermal atomic layer deposition of RuSi on itself. The slab was cut from the crystal at rev-vdW-DF2's lattice (a = 2.931 Å), and is 6.3 Å thick, with its lowest 50% of atoms held and Ru and Si outermost. In rev-vdW-DF2 it had the lowest surface energy of 8 endings of 5 low-index faces that aren't polar, each in its smallest cell, at chemical potentials midway between those of the film's equilibria with its two neighbouring solids. In rev-vdW-DF2's tests of this slab with Cl, CO and an adatom, a finer k-mesh than the energies' moved an energy of adsorption by up to 0.03 eV (1.5%), a wider cell (where the site was the same) by 0.02 eV (1.1%), and more held layers by 0.04 eV (2.2%), where the percentages are of those energies' mean size. The film is taken to be this form of the crystal, though it may grow in another, or be amorphous.", "method": "Plane-wave PAW DFT in our DFT code. rev-vdW-DF2 made the structures and vibrations, from starts that learned potentials proposed, and r²SCAN+rVV10, optB88-vdW and RPBE are single points on those structures. optB88-vdW is close kin to rev-vdW-DF2, so their agreement shows little, and RPBE has no dispersion, so it binds large fragments too weakly. A star marks what is adsorbed. Each fragment is alone in its cell on a clean face, where a film that grows is crowded and rough. Energies are electronic, with no zero-point energy unless they say so. The slab is Ru56Si56, with its lowest 56 atoms held, in a cell of 1.70 nm² by 25 Å, with a dipole correction. Its k-mesh is 2×2 shifted for structures and 3×3 for energies, which are extrapolated from a Gaussian smearing of 0.2 eV. Each energy had a search for lower electronic states. rev-vdW-DF2's also tested for a magnet, and the other methods have spin only where it found one. Wavenumbers are with the slab held still, so by the reduced mass the stretch of a bond to one of its atoms is too low, by up to about half where that atom is much the lighter. Reactants and products are each at their lowest found, and apart, from runs that aren't among those timed here. For a metal complex that any cycle doses, a whole silane, H2, O2, O3 and N2O, that is only among the forms in which it lands from the gas. Free molecules and solids were relaxed in rev-vdW-DF2 too, in cells and meshes of their own, and each method has one cutoff for them and the slab. Atoms count as bonded within 1.22 times the sum of their covalent radii plus 0.1 Å, and hollows of different stacking aren't told apart.", "search": "The learned potential PET-MAD began 18 scans and 40 guesses with the bonds half made, and refined the lowest, which it also tried at 24 other places. Another learned potential climbed from 32 copies of the lowest tops. DFT tried 4 of the lowest paths, and a lower one may exist. Moves between sites and conformers are taken to be faster than the step. One calculator jumped between all these structures, which is the likely cause of any warning on its trajectory's energy.", "known_errors": ["Against 15 barriers of small molecules on Ru, Rh, Ir and NiAl, derived from measurements (three are those of functionals that match molecular beams, one of them RPBE), the mean absolute error was 0.41 eV (46% of the mean size) in rev-vdW-DF2, 0.50 (55%) in r²SCAN+rVV10, 0.35 (39%) in optB88-vdW and 0.16 (18%) in RPBE. On average rev-vdW-DF2 put the 7 from the gas 0.56 eV (77%) too low, the 5 splittings on the surface 0.29 eV (31%) too low and the 3 recombinations 0.28 eV (22%) too high. In rev-vdW-DF2, 29 differences between them of over 0.2 eV (0.87 on average) were 58% off, and 86% had the right sign. So rev-vdW-DF2 missed our pass mark (0.2 eV and 25%, with differences under 50% off and 85% right in sign). RPBE met it. Trends between faces are barely tested. No measured case had a halogen, a precursor or a large ligand, or was on Mo or a silicide.", "A random 162 steps were searched again on PET-MAD alone, about three times as hard and from another seed. In rev-vdW-DF2 its top was over 0.1 eV lower (about 14% of a typical barrier) in 24, and that much higher in 11. Only 10 of the lower ones were converged saddles that lead to the products, and those were at most 0.5 eV lower.", "As a test of the program alone, VASP made r²SCAN+rVV10 single points on the same structures for 1099 steps of smaller fragments without spin. Its barriers differed from our DFT code's by a mean 0.004 eV (0.6% of their mean size), and by at most 0.03."], "outcome": "The top is a saddle that was converged on DFT's forces, with a negative curvature along its mode. DFT relaxations from its two sides gave the structures before and after it. Those could stop at 0.05 eV/Å, so either may be a shelf and no true minimum.", "top_above_the_reactants_eV": {"rev-vdW-DF2": 0.63, "r²SCAN+rVV10": 0.81, "optB88-vdW": 0.68, "RPBE": 1.32, "range": "0.69 eV, 80% of their mean size (0.18 eV without RPBE)"}, "top_above_the_free_molecule_eV": {"rev-vdW-DF2": 0.02, "r²SCAN+rVV10": 0.0, "optB88-vdW": -0.06, "RPBE": 2.05, "range": "2.11 eV, 396% of their mean size (0.08 eV without RPBE)", "signs": "differ, but only by RPBE's"}, "reaction_energy_eV": {"rev-vdW-DF2": -1.33, "r²SCAN+rVV10": -1.22, "optB88-vdW": -1.39, "RPBE": -0.74, "range": "0.65 eV, 56% of their mean size (0.17 eV without RPBE)", "signs": "agree"}, "rates": {"about": "By transition-state theory, at kT/h over the highest in free energy of the top and the two sides, with no tunnelling, diffusion or count of equivalent paths. Where two fragments meet, a constant is per site, and is to be multiplied by both coverages. The adsorbate's atoms vibrate harmonically on a rigid slab, with imaginary modes and those under 50 cm⁻¹ raised to that, which understates the entropy of what is loosely bound.", "°C": [200, 300, 400], "forward": {"rev-vdW-DF2_zero_point_change_to_the_top_eV": -0.01, "rev-vdW-DF2_prefactor_over_the_top_at_300_°C_per_s": "1.0e+12", "log10_rate_constant_per_s": {"rev-vdW-DF2": [5.3, 6.5, 7.3], "r²SCAN+rVV10": [3.4, 4.9, 6.0], "optB88-vdW": [4.9, 6.1, 7.0], "RPBE": [-2.0, 0.4, 2.2], "range": [7.3, 6.1, 5.1], "range_without_RPBE": [1.9, 1.6, 1.3]}}, "backward": {"rev-vdW-DF2_zero_point_change_to_the_top_eV": -0.01, "rev-vdW-DF2_prefactor_over_the_top_at_300_°C_per_s": "1.1e+12", "log10_rate_constant_per_s": {"rev-vdW-DF2": [-8.8, -5.2, -2.6], "r²SCAN+rVV10": [-9.4, -5.7, -3.1], "optB88-vdW": [-9.8, -6.0, -3.3], "RPBE": [-9.9, -6.0, -3.4], "range": [1.1, 0.8, 0.8], "range_without_RPBE": [1.0, 0.8, 0.7]}}, "from_the_gas": {"about": "Of an ideal gas that is trapped at every collision, and then either leaves or takes this step, on 15 sites a nm².", "collisions_per_site_and_s_at_10_Pa": [5400.0, 5000.0, 4600.0], "log10_chance_per_collision": {"rev-vdW-DF2": [-7.9, -7.7, -7.6], "r²SCAN+rVV10": [-7.7, -7.6, -7.5], "optB88-vdW": [-7.1, -7.1, -7.0], "RPBE": [-29.6, -25.7, -22.9], "range": [22.5, 18.6, 15.9], "range_without_RPBE": [0.8, 0.6, 0.6]}}}, "in_rev-vdW-DF2": {"apart": {"SiCl3N(C(CH3)(NCH3))(CH3)*": "N to 1 Ru", "SiCl2N(C(CH3)(NCH3))(CH3)*": "N to 1 Si; Si to 1 Ru", "Cl*": "Cl to 2 Ru"}, "along_the_path": {"before": {"eV_against_the_top_on_the_structures_mesh": -0.5, "parting_Si16–Cl17_Å": 2.06, "bonded": "N to 1 Ru; Cl to 1 Ru"}, "top": {"eV_against_the_top_on_the_structures_mesh": 0.0, "parting_Si16–Cl17_Å": 2.18, "bonded": "N to 1 Ru; Cl to 1 Ru"}, "after": {"eV_against_the_top_on_the_structures_mesh": -1.94, "parting_Si16–Cl17_Å": 5.68, "bonded": "N to 1 Ru; N to 1 Si; Si to 1 Ru and 1 Si; Cl to 1 Ru"}}, "at_the_top": {"bonds_to_the_slab_Å": {"N5–Ru(s)": [2.23], "Cl17–Ru(s)": [2.48]}, "own_bonds_Å": {"C1–N5": 1.47, "N5–C6": 1.3, "C6–C7": 1.51, "C6–N11": 1.42, "N11–C12": 1.48, "N11–Si16": 1.77, "Si16–Cl17": 2.18, "Si16–Cl18": 2.1, "Si16–Cl19": 2.11}, "bader_charge_e": -0.19, "bader_charges_e": {"C1": 0.29, "N5": -1.09, "C6": 0.98, "C7": 0.01, "N11": -1.42, "C12": 0.29, "Si16": 2.56, "Cl17": -0.65, "Cl18": -0.72, "Cl19": -0.73}, "work_function_eV": {"clean": 5.13, "with_it": 4.42}, "d_band_centre_of_the_bonded_atoms_when_clean_eV": -1.32, "largest_move_of_a_slab_atom_Å": 0.2, "wavenumbers_cm-1": "126i 27 54 62 68 77 85 112 130 136 177 184 189 199 206 229 256 291 305 316 374 424 433 489 512 530 586 681 818 955 989 1028 1053 1070 1090 1098 1139 1224 1348 1363 1400 1411 1414 1421 1435 1448 1452 1571 2882 2910 2950 2961 2972 3011 3042 3053 3068", "structure_Å": "C1 0.00 0.00 2.77; H2 0.42 -1.00 2.56; H3 0.61 0.73 2.21; H4 0.09 0.22 3.83; N5 -1.38 0.07 2.26; C6 -2.30 0.19 3.16; C7 -2.04 0.11 4.64; H8 -1.45 -0.77 4.91; H9 -2.99 0.09 5.19; H10 -1.50 1.01 4.99; N11 -3.66 0.41 2.78; C12 -4.52 -0.73 3.16; H13 -4.12 -1.65 2.71; H14 -5.53 -0.57 2.77; H15 -4.59 -0.86 4.26; Si16 -4.27 2.05 3.02; Cl17 -6.35 1.87 2.38; Cl18 -2.60 3.32 3.12; Cl19 -4.87 2.25 5.03; Ru(s) -1.51 -0.08 0.04; Ru(s) -6.30 1.57 -0.08"}}, "notes": ["SiCl3N(C(CH3)(NCH3))(CH3)* is taken as it lands from the gas, with no full bond from its Si to the slab. A form with one may be much lower, and may be the one in which it lands on another face.", "Whatever has over nine atoms other than H is in a wider cell than the rest. Each energy is taken against its own cell's clean slab.", "In RPBE the reactant lies above the free molecule at this structure, so that method's rates here mean little."], "run_times": ["a search for a fragment's poses with the learned potential PET-MAD (131 atoms): 1,170 s on 16 vCPUs (AMD EPYC).", "a search for a step's saddles with the learned potential PET-MAD (131 atoms): 3,258 s on 16 vCPUs (Intel Xeon).", "rev-vdW-DF2 search for a saddle and its ends in our DFT code, with the learned potential PET-MAD choosing the steps, 2 runs (131 atoms): 1,274 to 2,483 s each on 16 vCPUs (AMD EPYC, Intel Xeon).", "rev-vdW-DF2 relaxation of a slab in our DFT code (112 atoms): 51 s on 16 vCPUs (AMD EPYC).", "rev-vdW-DF2 single point on a slab in our DFT code, with a search for lower electronic states, 3 runs (112 to 131 atoms): 32 to 1,207 s each on 16 vCPUs (AMD EPYC, Intel Xeon).", "r²SCAN+rVV10 single point on a slab in our DFT code, with a search for lower electronic states, 2 runs (112 to 131 atoms): 232 to 574 s each on 16 vCPUs (AMD EPYC, Intel Xeon).", "optB88-vdW single point on a slab in our DFT code, with a search for lower electronic states, 2 runs (112 to 131 atoms): 64 to 106 s each on 16 vCPUs (AMD EPYC).", "RPBE single point on a slab in our DFT code, with a search for lower electronic states, 2 runs (112 to 131 atoms): 51 to 262 s each on 16 vCPUs (AMD EPYC, Intel Xeon).", "searches for saddles and their ends with a learned potential, and not DFT (131 atoms): 23 s on one shared H100.", "rev-vdW-DF2 force constants of an adsorbate by finite differences in our DFT code, 4 runs (131 atoms): 709 to 1,446 s each on 16 vCPUs (AMD EPYC, Intel Xeon)."]}